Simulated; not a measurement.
{"series": "recombinative desorption, as the cover of the other sites changes (reaction: I* + H* → HI(g); crystal: Ge; face: (001)-2×1; at facing atoms of two dimer rows (Ge–I and Ge–H))", "what_changes": "the cover of the other sites", "about": "These values are gathered from the members' own records, and the series may have further members that aren't given here. A pair of members is compared in the methods that have both. The methods disagree on it if two put it in opposite orders, each by more than any stated margin, and it's otherwise too close to tell if one is within that margin. Signs are counted likewise. A percentage is null where the mean size is within the margin. Agreement between methods doesn't show that they're right.", "quantities": [{"quantity": "the largest rise on the whole way from the reactants to the products, any desorption included, in eV", "methods_and_checks": ["Plane-wave PAW DFT on slabs in the DFT code, with no zero-point terms. A learned potential proposed the structures, r²SCAN+rVV10 converged them, and any other method is a single point on those. This sort of step missed our check against measurements. Against 6 measured barriers to the desorption of H₂ from Si, Ge and diamond, and of HCl and HBr from Ge, with zero-point terms added and the lowest of our mechanisms for each, r²SCAN+rVV10 was off by 0.33 eV on average (15% of their mean size), and too high in 4. On the same structures the error was 0.34 eV (15%) in HSE06-D3(BJ), 0.43 eV (19%) in rev-vdW-DF2, 0.49 eV (21%) in RPBE. Of 8 differences over 0.3 eV between those cases, r²SCAN+rVV10 had the right sign in 8, and was off by 0.63 eV (39%) on average. Most of the references rest on desorption peaks with an assumed prefactor, and are uncertain by about 15%. The largest misses, on diamond, are each for one mechanism. RPBE has no dispersion term, so can put a state that dispersion binds, as it does a large adsorbed molecule, far too high. The methods' agreement is therefore also counted without it."], "members": [{"member": "H", "note": "No saddle was found.", "r²SCAN+rVV10": 2.71, "HSE06-D3(BJ)": 2.85, "rev-vdW-DF2": 2.5, "RPBE": 2.13}, {"member": "none", "note": "No saddle was found.", "r²SCAN+rVV10": 1.97, "HSE06-D3(BJ)": 2.0, "rev-vdW-DF2": 1.65, "RPBE": 1.24}], "agreement": {"margin": 0.03, "all methods but RPBE": {"on_each_member's_sign": {"agree": 2, "disagree": 0}, "on_each_pair's_order": {"agree": 1, "disagree": 0}}, "all methods": {"on_each_member's_sign": {"agree": 2, "disagree": 0}, "on_each_pair's_order": {"agree": 1, "disagree": 0}}, "HSE06-D3(BJ) against r²SCAN+rVV10": {"on_each_member's_sign": {"agree": 2, "disagree": 0}, "on_each_pair's_order": {"agree": 1, "disagree": 0}, "mean_difference": 0.085, "mean_absolute_difference_as_percent_of_the_mean_size": 3.6, "mean_absolute_difference_in_changes_between_members_as_percent_of_their_mean_size": 14.9}, "rev-vdW-DF2 against r²SCAN+rVV10": {"on_each_member's_sign": {"agree": 2, "disagree": 0}, "on_each_pair's_order": {"agree": 1, "disagree": 0}, "mean_difference": -0.265, "mean_absolute_difference_as_percent_of_the_mean_size": 11.3, "mean_absolute_difference_in_changes_between_members_as_percent_of_their_mean_size": 14.9}, "RPBE against r²SCAN+rVV10": {"on_each_member's_sign": {"agree": 2, "disagree": 0}, "on_each_pair's_order": {"agree": 1, "disagree": 0}, "mean_difference": -0.655, "mean_absolute_difference_as_percent_of_the_mean_size": 28.0, "mean_absolute_difference_in_changes_between_members_as_percent_of_their_mean_size": 20.3}}}, {"quantity": "the reaction energy, in eV", "methods_and_checks": ["Plane-wave PAW DFT on slabs in the DFT code, with no zero-point terms. A learned potential proposed the structures, r²SCAN+rVV10 converged them, and any other method is a single point on those. This sort of step missed our check against measurements. Against 6 measured barriers to the desorption of H₂ from Si, Ge and diamond, and of HCl and HBr from Ge, with zero-point terms added and the lowest of our mechanisms for each, r²SCAN+rVV10 was off by 0.33 eV on average (15% of their mean size), and too high in 4. On the same structures the error was 0.34 eV (15%) in HSE06-D3(BJ), 0.43 eV (19%) in rev-vdW-DF2, 0.49 eV (21%) in RPBE. Of 8 differences over 0.3 eV between those cases, r²SCAN+rVV10 had the right sign in 8, and was off by 0.63 eV (39%) on average. Most of the references rest on desorption peaks with an assumed prefactor, and are uncertain by about 15%. The largest misses, on diamond, are each for one mechanism. RPBE has no dispersion term, so can put a state that dispersion binds, as it does a large adsorbed molecule, far too high. The methods' agreement is therefore also counted without it."], "members": [{"member": "H", "r²SCAN+rVV10": 2.71, "HSE06-D3(BJ)": 2.85, "rev-vdW-DF2": 2.5, "RPBE": 2.13}, {"member": "none", "r²SCAN+rVV10": 1.97, "HSE06-D3(BJ)": 2.0, "rev-vdW-DF2": 1.65, "RPBE": 1.24}], "agreement": {"margin": 0.03, "all methods but RPBE": {"on_each_member's_sign": {"agree": 2, "disagree": 0}, "on_each_pair's_order": {"agree": 1, "disagree": 0}}, "all methods": {"on_each_member's_sign": {"agree": 2, "disagree": 0}, "on_each_pair's_order": {"agree": 1, "disagree": 0}}, "HSE06-D3(BJ) against r²SCAN+rVV10": {"on_each_member's_sign": {"agree": 2, "disagree": 0}, "on_each_pair's_order": {"agree": 1, "disagree": 0}, "mean_difference": 0.085, "mean_absolute_difference_as_percent_of_the_mean_size": 3.6, "mean_absolute_difference_in_changes_between_members_as_percent_of_their_mean_size": 14.9}, "rev-vdW-DF2 against r²SCAN+rVV10": {"on_each_member's_sign": {"agree": 2, "disagree": 0}, "on_each_pair's_order": {"agree": 1, "disagree": 0}, "mean_difference": -0.265, "mean_absolute_difference_as_percent_of_the_mean_size": 11.3, "mean_absolute_difference_in_changes_between_members_as_percent_of_their_mean_size": 14.9}, "RPBE against r²SCAN+rVV10": {"on_each_member's_sign": {"agree": 2, "disagree": 0}, "on_each_pair's_order": {"agree": 1, "disagree": 0}, "mean_difference": -0.655, "mean_absolute_difference_as_percent_of_the_mean_size": 28.0, "mean_absolute_difference_in_changes_between_members_as_percent_of_their_mean_size": 20.3}}}]}